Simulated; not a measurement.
{"series": "A free film of monoclinic (P2₁/c) HfO2 with (111) faces, 8 layers of cations thick, bare", "what_changes": "the strain", "about": "These values are gathered from the members' own records, and the series may have further members that aren't given here. A pair of members is compared in the methods that have both. The methods disagree on it if two put it in opposite orders, each by more than any stated margin, and it's otherwise too close to tell if one is within that margin. Signs are counted likewise. A percentage is null where the mean size is within the margin. Agreement between methods doesn't show that they're right.", "quantities": [{"quantity": "the mean surface energy of its two faces, in J/m²", "methods_and_checks": ["Single points, in VASP unless another code is named, on r²SCAN+rVV10 structures that the learned potential PET-MAD searched, at 0 K with static nuclei. One-shot HSE06 is HSE06's energy and levels on r²SCAN+rVV10's orbitals, without self-consistency. r²SCAN+rVV10's bare surface energies, as means over Wulff shapes, against 17 measured on oxides, nearly all by calorimetry on powders: 28% off on average (our mark is 25%), and 7 are too large in size; the changes between them are 79% off (mark 50%), and 37 of 49 go the right way. This missed our marks. The measurements disagree too: monoclinic ZrO2 has 3.45 J/m² by its heat of solution (Radha et al., 2009), and 1.93 by that of adsorbing water (Drazin and Castro, 2015). r²SCAN+rVV10's shifts of the outer atoms, against 18 from diffraction on TiO2, Al2O3, MgO and ZnO: 64% off on average (our mark is 40%), and 12 are too large in size; 16 of 18 have the right sign. This missed our marks. A search with twice the effort, from another seed, found a lower form, by over 0.02 J/m², in 0 of 40 bare films that keep their phase. The largest gain was 0.00 J/m², or 0% of their mean surface energy. The records give the forms so found, but a film with no such start may have missed as much."], "members": [{"member": "at its crystal's own lattice", "r²SCAN+rVV10": 1.731, "r²SCAN": 1.486, "PBEsol": 1.401, "LDA": 1.645, "one-shot HSE06": 1.351}, {"member": "with its lattice free", "r²SCAN+rVV10": 1.693, "r²SCAN": 1.46, "PBEsol": 1.367, "LDA": 1.563, "one-shot HSE06": 1.314}], "agreement": {"margin": 0.02, "all methods": {"on_each_member's_sign": {"agree": 2, "disagree": 0}, "on_each_pair's_order": {"agree": 1, "disagree": 0}}, "r²SCAN against r²SCAN+rVV10": {"on_each_member's_sign": {"agree": 2, "disagree": 0}, "on_each_pair's_order": {"agree": 1, "disagree": 0}, "mean_difference": -0.239, "mean_absolute_difference_as_percent_of_the_mean_size": 14.0, "mean_absolute_difference_in_changes_between_members_as_percent_of_their_mean_size": 31.6}, "PBEsol against r²SCAN+rVV10": {"on_each_member's_sign": {"agree": 2, "disagree": 0}, "on_each_pair's_order": {"agree": 1, "disagree": 0}, "mean_difference": -0.328, "mean_absolute_difference_as_percent_of_the_mean_size": 19.2, "mean_absolute_difference_in_changes_between_members_as_percent_of_their_mean_size": 10.5}, "LDA against r²SCAN+rVV10": {"on_each_member's_sign": {"agree": 2, "disagree": 0}, "on_each_pair's_order": {"agree": 1, "disagree": 0}, "mean_difference": -0.108, "mean_absolute_difference_as_percent_of_the_mean_size": 6.3, "mean_absolute_difference_in_changes_between_members_as_percent_of_their_mean_size": 115.8}, "one-shot HSE06 against r²SCAN+rVV10": {"on_each_member's_sign": {"agree": 2, "disagree": 0}, "on_each_pair's_order": {"agree": 1, "disagree": 0}, "mean_difference": -0.38, "mean_absolute_difference_as_percent_of_the_mean_size": 22.2, "mean_absolute_difference_in_changes_between_members_as_percent_of_their_mean_size": 2.6}}}, {"quantity": "the film's energy over the compound's usual crystal, in meV per cation", "methods_and_checks": ["Single points, in VASP unless another code is named, on r²SCAN+rVV10 structures that the learned potential PET-MAD searched, at 0 K with static nuclei. One-shot HSE06 is HSE06's energy and levels on r²SCAN+rVV10's orbitals, without self-consistency. r²SCAN+rVV10's bare surface energies, as means over Wulff shapes, against 17 measured on oxides, nearly all by calorimetry on powders: 28% off on average (our mark is 25%), and 7 are too large in size; the changes between them are 79% off (mark 50%), and 37 of 49 go the right way. This missed our marks. The measurements disagree too: monoclinic ZrO2 has 3.45 J/m² by its heat of solution (Radha et al., 2009), and 1.93 by that of adsorbing water (Drazin and Castro, 2015). r²SCAN+rVV10's shifts of the outer atoms, against 18 from diffraction on TiO2, Al2O3, MgO and ZnO: 64% off on average (our mark is 40%), and 12 are too large in size; 16 of 18 have the right sign. This missed our marks. A search with twice the effort, from another seed, found a lower form, by over 0.02 J/m², in 0 of 40 bare films that keep their phase. The largest gain was 0.00 J/m², or 0% of their mean surface energy. The records give the forms so found, but a film with no such start may have missed as much."], "members": [{"member": "at its crystal's own lattice", "r²SCAN+rVV10": 328.0, "r²SCAN": 281.7, "PBEsol": 265.6, "LDA": 311.8, "one-shot HSE06": 256.0}, {"member": "with its lattice free", "r²SCAN+rVV10": 320.8, "r²SCAN": 276.8, "PBEsol": 259.2, "LDA": 296.3, "one-shot HSE06": 249.1}], "agreement": {"margin": 3.0, "all methods": {"on_each_member's_sign": {"agree": 2, "disagree": 0}, "on_each_pair's_order": {"agree": 1, "disagree": 0}}, "r²SCAN against r²SCAN+rVV10": {"on_each_member's_sign": {"agree": 2, "disagree": 0}, "on_each_pair's_order": {"agree": 1, "disagree": 0}, "mean_difference": -45.2, "mean_absolute_difference_as_percent_of_the_mean_size": 13.9, "mean_absolute_difference_in_changes_between_members_as_percent_of_their_mean_size": 31.9}, "PBEsol against r²SCAN+rVV10": {"on_each_member's_sign": {"agree": 2, "disagree": 0}, "on_each_pair's_order": {"agree": 1, "disagree": 0}, "mean_difference": -62.0, "mean_absolute_difference_as_percent_of_the_mean_size": 19.1, "mean_absolute_difference_in_changes_between_members_as_percent_of_their_mean_size": 11.1}, "LDA against r²SCAN+rVV10": {"on_each_member's_sign": {"agree": 2, "disagree": 0}, "on_each_pair's_order": {"agree": 1, "disagree": 0}, "mean_difference": -20.3, "mean_absolute_difference_as_percent_of_the_mean_size": 6.3, "mean_absolute_difference_in_changes_between_members_as_percent_of_their_mean_size": 115.3}, "one-shot HSE06 against r²SCAN+rVV10": {"on_each_member's_sign": {"agree": 2, "disagree": 0}, "on_each_pair's_order": {"agree": 1, "disagree": 0}, "mean_difference": -71.9, "mean_absolute_difference_as_percent_of_the_mean_size": 22.1, "mean_absolute_difference_in_changes_between_members_as_percent_of_their_mean_size": 4.2}}}, {"quantity": "the film's gap, in eV", "methods_and_checks": ["Single points, in VASP unless another code is named, on r²SCAN+rVV10 structures that the learned potential PET-MAD searched, at 0 K with static nuclei. One-shot HSE06 is HSE06's energy and levels on r²SCAN+rVV10's orbitals, without self-consistency. The crystals' ionisation energies in HSE06, one-shot or self-consistent, against 9 from photoemission on oxides and GaN: 7% off on average (our mark is 10%), and 3 are too large in size; the changes between them are 71% off (mark 50%), and 24 of 27 go the right way. This missed our marks. A search with twice the effort, from another seed, found a lower form, by over 0.02 J/m², in 0 of 40 bare films that keep their phase. The largest gain was 0.00 J/m², or 0% of their mean surface energy. The records give the forms so found, but a film with no such start may have missed as much. One-shot gaps are wider than self-consistent ones by 10% in TiO2, 32% in CeO2, and within 5% of them in our other compounds that had both."], "members": [{"member": "at its crystal's own lattice", "r²SCAN+rVV10": 4.42, "one-shot HSE06": 5.63}, {"member": "with its lattice free", "r²SCAN+rVV10": 4.43, "one-shot HSE06": 5.64}], "agreement": {"margin": 0.05, "one-shot HSE06 against r²SCAN+rVV10": {"on_each_member's_sign": {"agree": 2, "disagree": 0}, "on_each_pair's_order": {"agree": 0, "disagree": 0, "too_close_to_tell": 1}, "mean_difference": 1.21, "mean_absolute_difference_as_percent_of_the_mean_size": 27.3, "mean_absolute_difference_in_changes_between_members_as_percent_of_their_mean_size": null}}}, {"quantity": "the crystal's ionisation energy through the film's faces, as their mean, in eV", "methods_and_checks": ["Single points, in VASP unless another code is named, on r²SCAN+rVV10 structures that the learned potential PET-MAD searched, at 0 K with static nuclei. One-shot HSE06 is HSE06's energy and levels on r²SCAN+rVV10's orbitals, without self-consistency. The crystals' ionisation energies in HSE06, one-shot or self-consistent, against 9 from photoemission on oxides and GaN: 7% off on average (our mark is 10%), and 3 are too large in size; the changes between them are 71% off (mark 50%), and 24 of 27 go the right way. This missed our marks. A search with twice the effort, from another seed, found a lower form, by over 0.02 J/m², in 0 of 40 bare films that keep their phase. The largest gain was 0.00 J/m², or 0% of their mean surface energy. The records give the forms so found, but a film with no such start may have missed as much. One-shot gaps are wider than self-consistent ones by 10% in TiO2, 32% in CeO2, and within 5% of them in our other compounds that had both."], "members": [{"member": "at its crystal's own lattice", "r²SCAN+rVV10": 7.39, "one-shot HSE06": 8.13}, {"member": "with its lattice free", "r²SCAN+rVV10": 7.38, "one-shot HSE06": 8.11}], "agreement": {"margin": 0.05, "one-shot HSE06 against r²SCAN+rVV10": {"on_each_member's_sign": {"agree": 2, "disagree": 0}, "on_each_pair's_order": {"agree": 0, "disagree": 0, "too_close_to_tell": 1}, "mean_difference": 0.735, "mean_absolute_difference_as_percent_of_the_mean_size": 10.0, "mean_absolute_difference_in_changes_between_members_as_percent_of_their_mean_size": null}}}]}